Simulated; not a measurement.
{"formula": "Cs3ZnF6", "space_group": "C2/m", "property": "magnetocrystalline anisotropy and orbital moments", "method": {"name": "r²SCAN with spin–orbit coupling, by second variation with a local stand-in for r²SCAN's exchange–correlation kernel in the spins' response", "program": "dft", "known_error": "On 20 ferromagnetic metals in our tests, given their measured structures and orders, it had the measured easy direction for 15 and the anisotropy constant within a factor of two for 10, but another order can reverse its sign."}, "notes": ["These values belong to the calculated collinear order, which may well not be the real one, and another order would have others.", "The finest k-mesh has 1,728 points, with 119 empty bands and a smearing of 0.1 eV.", "An element's sites are numbered as they come in the structure.", "The remaining notes are on the crystal's structure and ground state.", "Without a U, r²SCAN can turn an insulating oxide or halide with moments into a metal.", "r²SCAN can give a metal moments that are too large, or that the real one lacks, and can choose the wrong order."], "caution": "The crystal's structure or ground state is in some doubt; see the notes after the results.", "structure": {"cell": {"a": 11.427, "b": 6.547, "c": 6.731, "beta": 124.96}, "sites": [["Cs", "2a", 0, 0, 0], ["Cs", "4i", 0.2457, 0, 0.743], ["Zn", "2d", 0, 0.5, 0.5], ["F", "4i", 0.2954, 0, 0.25], ["F", "8j", 0.0258, 0.2896, 0.3235]], "relaxed_in": "r²SCAN", "starting_structure": "a calculated one from the Open Quantum Materials Database"}, "values": {"anisotropy_constant_MJ_per_m3": null}, "ground_state": {"method": "r²SCAN", "program": "dft", "energy_above_hull_meV_per_atom": 6, "magnetic_order": "ferromagnetic", "kind_of_order_is_decided_in_this_method": false}, "notes_on_the_results": {"notes": ["None of the figures below is given as a value, since it is an oxide or a halide that comes out as a metal, which is often false and then spoils the anisotropy.", "Spin–orbit coupling is added to the collinear state by second variation. In r²SCAN the spin moments within atomic spheres are Cs1 0.04, Zn 0.26, F2 0.12, F1 0.12 μB. The net spin moment gives μ₀M = 0.06 T.", "The easiest direction comes out as [0.08 1 −0.03]. Spins along [1 −0.19 0.66] cost 0.0003 meV per magnetic atom more, and along [0.14 0.08 1], the hardest, 0.0155. The barrier between the first two is K = 0.0003 MJ/m³, to within about 0.0039 from the k-points and their smearing.", "Orbital moments within atomic spheres, in second variation, with the spins along [0.08 1 −0.03] and then along [1 −0.19 0.66], and positive where parallel to the atom's spin: Cs1 0.008 and 0.008; Zn 0.021 and 0.020 μB.", "The remaining notes are on the crystal's structure and ground state.", "The crystal's relaxation began in space group P-1 with 10 atoms in the primitive cell, and ended within 0.03 Å of the higher symmetry of space group C2/m.", "The magnetic order is undecided, since the lowest states are too close to rank with confidence."]}, "run_times": {"this_property": ["r²SCAN single point with force-theorem magnetic anisotropy, 2 runs (10 atoms, 6×6×6 k-mesh, spin-polarised): 1.8 min and 5.1 min (12×12×12 k-mesh for the non-self-consistent bands) on 16 vCPUs (Intel Xeon).", "pymatgen, Ewald sums of magnetic dipoles: 1 s on 4 vCPUs (AMD EPYC).", "Together these used 1.9 vCPU-hours."]}}